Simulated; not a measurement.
{"series": "ZnO with n Ca on cation sites, in a cell of 48 formula units, stress-free", "what_changes": "the number n", "about": "These values are gathered from the members' own records, and the series may have further members that aren't given here. A pair of members is compared in the methods that have both. The methods disagree on it if two put it in opposite orders, each by more than any stated margin, and it's otherwise too close to tell if one is within that margin. Signs are counted likewise. A percentage is null where the mean size is within the margin. Agreement between methods doesn't show that they're right.", "quantities": [{"quantity": "the rock salt phase's energy over the wurtzite phase's, in meV per formula unit", "methods_and_checks": ["DFT, from structures that the learned potential PET-MAD proposed. Each semilocal functional has its own relaxations, and any other method is a single point on those of r²SCAN+rVV10. Rock salt's cations are always quasi-random. The nearest checks against measurements follow, for r²SCAN+rVV10. The dopant's share past which rock salt is lower than wurtzite, against where it first appears in films: 33% off on 4 values (mark 25%). This missed our marks. It's 49% against 35 to 40% in AlScN, 37% against 58% in ZnMgO, and 19% against 30% in AlCrN."], "members": [{"member": "n = 0 (Zn48O48)", "r²SCAN+rVV10": 151.7, "r²SCAN": 205.9, "PBEsol": 224.2, "LDA": 216.7, "HSE06": 263.4, "RPA@r²SCAN": 161.8}, {"member": "n = 2 (Zn46Ca2O48)", "r²SCAN+rVV10": 131.4, "r²SCAN": 185.4, "PBEsol": 201.1, "LDA": 190.5, "HSE06": 243.3}, {"member": "n = 4 (Zn44Ca4O48)", "r²SCAN+rVV10": 110.5, "r²SCAN": 164.1, "PBEsol": 178.1, "LDA": 164.5, "HSE06": 222.4}, {"member": "n = 8 (Zn40Ca8O48)", "r²SCAN+rVV10": 79.8, "r²SCAN": 132.3, "PBEsol": 143.2, "LDA": 125.2, "HSE06": 189.9}, {"member": "n = 12 (Zn36Ca12O48)", "r²SCAN+rVV10": 43.3, "r²SCAN": 94.4, "PBEsol": 103.1, "LDA": 80.4, "HSE06": 150.9}, {"member": "n = 16 (Zn32Ca16O48)", "r²SCAN+rVV10": 4.5, "r²SCAN": 54.0, "PBEsol": 64.1, "LDA": 38.5, "HSE06": 109.1}, {"member": "n = 20 (Zn28Ca20O48)", "r²SCAN+rVV10": -43.5, "r²SCAN": 2.1, "PBEsol": 13.2, "LDA": -15.6, "HSE06": 54.8}, {"member": "n = 24 (Zn24Ca24O48)", "r²SCAN+rVV10": -65.6, "r²SCAN": -21.4, "PBEsol": -11.3, "LDA": -41.5, "HSE06": 28.2}], "agreement": {"margin": 2.0, "all methods": {"on_each_member's_sign": {"agree": 6, "disagree": 2}, "on_each_pair's_order": {"agree": 28, "disagree": 0}}, "r²SCAN against r²SCAN+rVV10": {"on_each_member's_sign": {"agree": 7, "disagree": 1}, "on_each_pair's_order": {"agree": 28, "disagree": 0}, "mean_difference": 50.6, "mean_absolute_difference_as_percent_of_the_mean_size": 64.2, "mean_absolute_difference_in_changes_between_members_as_percent_of_their_mean_size": 4.6}, "PBEsol against r²SCAN+rVV10": {"on_each_member's_sign": {"agree": 7, "disagree": 1}, "on_each_pair's_order": {"agree": 28, "disagree": 0}, "mean_difference": 62.9, "mean_absolute_difference_as_percent_of_the_mean_size": 79.9, "mean_absolute_difference_in_changes_between_members_as_percent_of_their_mean_size": 8.0}, "LDA against r²SCAN+rVV10": {"on_each_member's_sign": {"agree": 8, "disagree": 0}, "on_each_pair's_order": {"agree": 28, "disagree": 0}, "mean_difference": 43.3, "mean_absolute_difference_as_percent_of_the_mean_size": 55.0, "mean_absolute_difference_in_changes_between_members_as_percent_of_their_mean_size": 18.6}, "HSE06 against r²SCAN+rVV10": {"on_each_member's_sign": {"agree": 6, "disagree": 2}, "on_each_pair's_order": {"agree": 28, "disagree": 0}, "mean_difference": 106.0, "mean_absolute_difference_as_percent_of_the_mean_size": 134.8, "mean_absolute_difference_in_changes_between_members_as_percent_of_their_mean_size": 7.9}}}, {"quantity": "the wurtzite phase's gap, in eV", "methods_and_checks": ["DFT, from structures that the learned potential PET-MAD proposed. Each semilocal functional has its own relaxations, and any other method is a single point on those of r²SCAN+rVV10. The gap counts a defect's level. The nearest checks against measurements follow. The HSE06 gap, against AlScN, AlBN, AlYN and ZnMgO films: 12% off on 13 values (mark 10%); the changes are 39% off; 7 of 8 go the right way. This missed our marks."], "members": [{"member": "n = 0 (Zn48O48)", "r²SCAN+rVV10": 1.21, "r²SCAN": 1.26, "PBEsol": 0.72, "LDA": 0.81, "HSE06": 2.57, "G₀W₀@r²SCAN": 3.09}, {"member": "n = 2 (Zn46Ca2O48)", "r²SCAN+rVV10": 1.33, "r²SCAN": 1.38, "PBEsol": 0.85, "LDA": 0.94, "HSE06": 2.68}, {"member": "n = 4 (Zn44Ca4O48)", "r²SCAN+rVV10": 1.45, "r²SCAN": 1.5, "PBEsol": 0.98, "LDA": 1.06, "HSE06": 2.79}, {"member": "n = 8 (Zn40Ca8O48)", "r²SCAN+rVV10": 1.69, "r²SCAN": 1.73, "PBEsol": 1.22, "LDA": 1.31, "HSE06": 2.99}, {"member": "n = 12 (Zn36Ca12O48)", "r²SCAN+rVV10": 1.88, "r²SCAN": 1.92, "PBEsol": 1.43, "LDA": 1.52, "HSE06": 3.15}, {"member": "n = 16 (Zn32Ca16O48)", "r²SCAN+rVV10": 2.07, "r²SCAN": 2.11, "PBEsol": 1.62, "LDA": 1.71, "HSE06": 3.31}, {"member": "n = 20 (Zn28Ca20O48)", "r²SCAN+rVV10": 2.23, "r²SCAN": 2.27, "PBEsol": 1.79, "LDA": 1.87, "HSE06": 3.44}, {"member": "n = 24 (Zn24Ca24O48)", "r²SCAN+rVV10": 2.38, "r²SCAN": 2.42, "PBEsol": 1.93, "LDA": 2.02, "HSE06": 3.56}], "agreement": {"margin": 0.03, "all methods": {"on_each_member's_sign": {"agree": 8, "disagree": 0}, "on_each_pair's_order": {"agree": 28, "disagree": 0}}, "r²SCAN against r²SCAN+rVV10": {"on_each_member's_sign": {"agree": 8, "disagree": 0}, "on_each_pair's_order": {"agree": 28, "disagree": 0}, "mean_difference": 0.0438, "mean_absolute_difference_as_percent_of_the_mean_size": 2.5, "mean_absolute_difference_in_changes_between_members_as_percent_of_their_mean_size": 1.0}, "PBEsol against r²SCAN+rVV10": {"on_each_member's_sign": {"agree": 8, "disagree": 0}, "on_each_pair's_order": {"agree": 28, "disagree": 0}, "mean_difference": -0.462, "mean_absolute_difference_as_percent_of_the_mean_size": 26.0, "mean_absolute_difference_in_changes_between_members_as_percent_of_their_mean_size": 3.9}, "LDA against r²SCAN+rVV10": {"on_each_member's_sign": {"agree": 8, "disagree": 0}, "on_each_pair's_order": {"agree": 28, "disagree": 0}, "mean_difference": -0.375, "mean_absolute_difference_as_percent_of_the_mean_size": 21.1, "mean_absolute_difference_in_changes_between_members_as_percent_of_their_mean_size": 3.7}, "HSE06 against r²SCAN+rVV10": {"on_each_member's_sign": {"agree": 8, "disagree": 0}, "on_each_pair's_order": {"agree": 28, "disagree": 0}, "mean_difference": 1.28, "mean_absolute_difference_as_percent_of_the_mean_size": 72.0, "mean_absolute_difference_in_changes_between_members_as_percent_of_their_mean_size": 15.5}}}, {"quantity": "the barrier to uniform reversal by the layered hexagonal structure, in meV per formula unit", "methods_and_checks": ["DFT, from structures that the learned potential PET-MAD proposed. Each semilocal functional has its own relaxations, and any other method is a single point on those of r²SCAN+rVV10. A barrier is its top over the starting state, so it leaves out the larger climb from any lower structure on the way. Barriers have no measured values. The nearest checks against measurements follow, for r²SCAN+rVV10. The steepest slope of a uniform reversal's energy against its polarisation, in stress-free cells, against alloy films' coercive fields: 4.0 times as large on 9 values (mark 50%). This missed our marks. In clamped AlScN it's 6 times. Films switch by nuclei and moving walls. That slope's relative changes, against those of coercive fields: the changes are 39% off; 12 of 14 go the right way. This met our marks."], "members": [{"member": "n = 0 (Zn48O48)", "r²SCAN+rVV10": 107.6, "r²SCAN": 118.8, "PBEsol": 121.7, "LDA": 124.4, "HSE06": 131.2, "RPA@r²SCAN": 106.7}, {"member": "n = 2 (Zn46Ca2O48)", "r²SCAN+rVV10": 100.3, "r²SCAN": 111.5, "PBEsol": 113.6, "LDA": 114.9, "HSE06": 124.3}, {"member": "n = 4 (Zn44Ca4O48)", "r²SCAN+rVV10": 92.1, "r²SCAN": 103.1, "PBEsol": 104.4, "LDA": 104.5, "HSE06": 115.6}, {"member": "n = 8 (Zn40Ca8O48)", "r²SCAN+rVV10": 81.7, "r²SCAN": 92.2, "PBEsol": 91.8, "LDA": 90.2, "HSE06": 103.9}, {"member": "n = 12 (Zn36Ca12O48)", "r²SCAN+rVV10": 71.0, "r²SCAN": 80.7, "PBEsol": 79.3, "LDA": 76.2, "HSE06": 90.8}, {"member": "n = 16 (Zn32Ca16O48)", "r²SCAN+rVV10": 51.5, "r²SCAN": 60.3, "PBEsol": 59.2, "LDA": 54.5, "HSE06": 70.0}, {"member": "n = 20 (Zn28Ca20O48)", "r²SCAN+rVV10": 26.8, "r²SCAN": 33.3, "PBEsol": 32.8, "LDA": 27.9, "HSE06": 40.2}, {"member": "n = 24 (Zn24Ca24O48)", "note": "Its own record lists a doubt. In r²SCAN, the reversed state of the route by the layered hexagonal structure had 1 of its 24 columns turn back. In PBEsol, the reversed state of the route by the layered hexagonal structure had 1 of its 24 columns turn back.", "r²SCAN+rVV10": 20.2, "LDA": 19.8, "HSE06": 30.9}], "agreement": {"margin": 2.0, "all methods": {"on_each_member's_sign": {"agree": 8, "disagree": 0}, "on_each_pair's_order": {"agree": 28, "disagree": 0}}, "LDA against r²SCAN+rVV10": {"on_each_member's_sign": {"agree": 8, "disagree": 0}, "on_each_pair's_order": {"agree": 28, "disagree": 0}, "mean_difference": 7.65, "mean_absolute_difference_as_percent_of_the_mean_size": 11.2, "mean_absolute_difference_in_changes_between_members_as_percent_of_their_mean_size": 19.7}, "HSE06 against r²SCAN+rVV10": {"on_each_member's_sign": {"agree": 8, "disagree": 0}, "on_each_pair's_order": {"agree": 28, "disagree": 0}, "mean_difference": 19.5, "mean_absolute_difference_as_percent_of_the_mean_size": 28.2, "mean_absolute_difference_in_changes_between_members_as_percent_of_their_mean_size": 14.5}, "r²SCAN against r²SCAN+rVV10": {"on_each_member's_sign": {"agree": 7, "disagree": 0}, "on_each_pair's_order": {"agree": 21, "disagree": 0}, "mean_difference": 9.84, "mean_absolute_difference_as_percent_of_the_mean_size": 13.0, "mean_absolute_difference_in_changes_between_members_as_percent_of_their_mean_size": 5.6}, "PBEsol against r²SCAN+rVV10": {"on_each_member's_sign": {"agree": 7, "disagree": 0}, "on_each_pair's_order": {"agree": 21, "disagree": 0}, "mean_difference": 10.3, "mean_absolute_difference_as_percent_of_the_mean_size": 13.5, "mean_absolute_difference_in_changes_between_members_as_percent_of_their_mean_size": 10.9}}}, {"quantity": "the barrier on the lowest free path found, in meV per formula unit", "methods_and_checks": ["DFT, from structures that the learned potential PET-MAD proposed. Each semilocal functional has its own relaxations, and any other method is a single point on those of r²SCAN+rVV10. A barrier is its top over the starting state, so it leaves out the larger climb from any lower structure on the way. On a free path the rows of atoms needn't reverse in step, so its barrier depends on the cell's size. The main method is r²SCAN+rVV10. The other methods have only the saddle that is highest in the main one. Barriers have no measured values. The nearest checks against measurements follow, for r²SCAN+rVV10. The steepest slope of a uniform reversal's energy against its polarisation, in stress-free cells, against alloy films' coercive fields: 4.0 times as large on 9 values (mark 50%). This missed our marks. In clamped AlScN it's 6 times. Films switch by nuclei and moving walls. That slope's relative changes, against those of coercive fields: the changes are 39% off; 12 of 14 go the right way. This met our marks."]}, {"quantity": "the polarisation that reverses by the layered hexagonal structure, in μC/cm²", "methods_and_checks": ["DFT, from structures that the learned potential PET-MAD proposed. Each semilocal functional has its own relaxations, and any other method is a single point on those of r²SCAN+rVV10. The nearest checks against measurements follow, for r²SCAN+rVV10. The polarisation, against the remanent one of AlScN, AlBN, AlYN, AlGdN, GaScN and ZnMgO films: 7% off on 15 values (mark 10%); the changes are 37% off; 6 of 6 go the right way. This met our marks."], "members": [{"member": "n = 0 (Zn48O48)", "r²SCAN+rVV10": 85.4, "r²SCAN": 84.9, "PBEsol": 85.6, "LDA": 88.3}, {"member": "n = 2 (Zn46Ca2O48)", "r²SCAN+rVV10": 83.5, "r²SCAN": 83.0, "PBEsol": 83.9, "LDA": 86.4}, {"member": "n = 4 (Zn44Ca4O48)", "r²SCAN+rVV10": 80.7, "r²SCAN": 80.3, "PBEsol": 81.4, "LDA": 83.7}, {"member": "n = 8 (Zn40Ca8O48)", "r²SCAN+rVV10": 75.7, "r²SCAN": 75.6, "PBEsol": 77.2, "LDA": 78.9}, {"member": "n = 12 (Zn36Ca12O48)", "r²SCAN+rVV10": 69.7, "r²SCAN": 70.2, "PBEsol": 72.1, "LDA": 73.3}, {"member": "n = 16 (Zn32Ca16O48)", "r²SCAN+rVV10": 63.9, "r²SCAN": 64.9, "PBEsol": 66.8, "LDA": 67.5}, {"member": "n = 20 (Zn28Ca20O48)", "r²SCAN+rVV10": 53.1, "r²SCAN": 55.9, "PBEsol": 59.9, "LDA": 57.4}, {"member": "n = 24 (Zn24Ca24O48)", "note": "Its own record lists a doubt. In r²SCAN, the reversed state of the route by the layered hexagonal structure had 1 of its 24 columns turn back. In PBEsol, the reversed state of the route by the layered hexagonal structure had 1 of its 24 columns turn back.", "r²SCAN+rVV10": 34.7, "LDA": 36.0}], "agreement": {"margin": 0.3, "all methods": {"on_each_member's_sign": {"agree": 8, "disagree": 0}, "on_each_pair's_order": {"agree": 28, "disagree": 0}}, "LDA against r²SCAN+rVV10": {"on_each_member's_sign": {"agree": 8, "disagree": 0}, "on_each_pair's_order": {"agree": 28, "disagree": 0}, "mean_difference": 3.1, "mean_absolute_difference_as_percent_of_the_mean_size": 4.5, "mean_absolute_difference_in_changes_between_members_as_percent_of_their_mean_size": 4.8}, "r²SCAN against r²SCAN+rVV10": {"on_each_member's_sign": {"agree": 7, "disagree": 0}, "on_each_pair's_order": {"agree": 21, "disagree": 0}, "mean_difference": 0.4, "mean_absolute_difference_as_percent_of_the_mean_size": 1.1, "mean_absolute_difference_in_changes_between_members_as_percent_of_their_mean_size": 9.4}, "PBEsol against r²SCAN+rVV10": {"on_each_member's_sign": {"agree": 7, "disagree": 0}, "on_each_pair's_order": {"agree": 21, "disagree": 0}, "mean_difference": 2.13, "mean_absolute_difference_as_percent_of_the_mean_size": 2.9, "mean_absolute_difference_in_changes_between_members_as_percent_of_their_mean_size": 18.0}}}]}